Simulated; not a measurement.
{"formula": "Ag5In2Sn", "space_group": "I4/mmm", "property": "orbital make-up of the electronic states", "method": {"name": "r²SCAN, with Löwdin's projections of the states", "program": "our DFT code", "known_error": "In our tests on 61 crystals, our DFT code and VASP agreed within 0.05 eV on a centre and 1 point on a share nine times in ten, but another choice of orbitals often changes a share by 10 to 60% of itself, and typically moves a centre by 0.1 eV, or by 0.3 for an early metal's d and 0.7 for a metal's p."}, "notes": ["Our DFT code projects the states on free atoms' orbitals, made orthogonal by Löwdin's method, and our own script averages over energy, so counts and shares are approximate.", "A shell's centre is the mean energy of the middle 80% of its filled states, over all its element's atoms, and its marks are the means around their 10% and 90% points. Its count includes its share of the bonds, so a formally empty shell has one too.", "Energies are from the Fermi level, and states are counted down to −12 eV, or −17 for In 5s, In 5p, Sn 5s and Sn 5p. A shell may have gaps between its marks, so its centre is a mean and needn't be a level. Weight in a distant band can pull a mark far out, and the centre too.", "Densities of states are of both spins, and are converged to about 5%, except beside narrow peaks and in dips. Those at the Fermi level are averaged over about 0.1 eV, so beside a steep edge they take in its tail.", "The rest of the states lies in shells that aren't named, such as most elements' outer s, or in no orbital, as between the atoms. Most metals' empty p shells aren't projected on, so their neighbours' counts and shares take in part of that weight.", "These states are calculated without spin–orbit coupling, which would split In 5p and Sn 5p.", "The remaining notes are on the crystal's structure and ground state.", "r²SCAN puts grey tin, the reference for Sn, about 0.1 eV per atom too far below white tin, the metal (against the real difference in Mehl et al., arXiv:2010.07168). So a metal's formation energy can be about 0.1 eV too high for each Sn atom, as our fit to measured intermetallics also finds, with a wide scatter. That changes its energy above the hull only where elemental Sn is a competing phase."], "values": {"filled_shells": {"Ag 4d": {"electrons_per_atom": 9.8, "centre_eV": -5.23, "lower_mark_eV": -6.2, "upper_mark_eV": -4.1}, "In 5s": {"electrons_per_atom": 1.3, "centre_eV": -5.87, "lower_mark_eV": -8.7, "upper_mark_eV": -1.2}, "In 5p": {"electrons_per_atom": 2.4, "centre_eV": -3.64, "lower_mark_eV": -7.5, "upper_mark_eV": -0.7}, "Sn 5s": {"electrons_per_atom": 1.7, "centre_eV": -7.24, "lower_mark_eV": -9.6, "upper_mark_eV": -1.5}, "Sn 5p": {"electrons_per_atom": 3.0, "centre_eV": -3.4, "lower_mark_eV": -6.6, "upper_mark_eV": -0.7}}, "states_at_the_fermi_level_per_eV_per_atom": 0.29, "mean_states_per_eV_per_atom_in_ranges_from_the_fermi_level": {"−1.5 to 0 eV": 0.3, "−0.3 to 0 eV": 0.27, "0 to 0.3 eV": 0.32, "0 to 1.5 eV": 0.31}, "shares_at_the_fermi_level_percent": {"In 5p": 31, "Sn 5p": 19, "In 5s": 12, "Ag 4d": 10, "Sn 5s": 6, "the rest": 22}, "states_at_the_fermi_level_per_eV_per_atom_of_its_element": {"Ag 4d": 0.047, "In 5s": 0.14, "In 5p": 0.36, "Sn 5s": 0.13, "Sn 5p": 0.45}}, "structure": {"cell": {"a": 7.221, "c": 6.074}, "sites": [["Ag", "2a", 0, 0, 0], ["Ag", "8f", 0.25, 0.25, 0.25], ["In", "4c", 0, 0.5, 0], ["Sn", "2b", 0, 0, 0.5]], "relaxed_in": "r²SCAN", "starting_structure": "a calculated one from the Alexandria database"}, "ground_state": {"method": "r²SCAN", "program": "our DFT code", "energy_above_hull_meV_per_atom": 96, "magnetic_order": "none"}, "notes_on_the_results": {"notes": ["Within 1.5 eV of the Fermi level the density of states, per eV and atom and averaged over about 0.1 eV, is highest (0.37) at +1.40 eV. Within 1.5 eV of the Fermi level it is lowest (0.23) at −0.30 eV."]}, "run_times": {"this_property": ["Our DFT code, r²SCAN single point with density of states (8 atoms, 8×8×8 k-mesh, 14×14×14 k-mesh for the density of states): 20 s on 16 vCPUs (AMD EPYC)."]}}